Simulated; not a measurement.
{"formula": "CaBi2S2F4", "space_group": "I4/mmm", "property": "effective masses", "method": {"name": "r²SCAN without spin–orbit coupling or phonons, as the bare bands' conductivity masses, averaged over each edge's carriers at 300 K", "program": "The DFT code and BoltzTraP2 26.3.1", "known_error": "Without spin–orbit coupling, masses in compounds of Tl, Pb, Bi, Po or At can be far off, and in our tests on two lead chalcogenides were about four times the measured ones or more."}, "notes": ["A carrier's mass is the harmonic mean over directions.", "The distance to the next band is the least at one k-point, among the states within 0.1 eV of the edge.", "Spin–orbit coupling on its heavy atoms can change the masses markedly.", "Coordinates of k are in the reciprocal axes of the conventional cell.", "The remaining notes are on the crystal's structure and ground state.", "Without spin–orbit coupling, the gap in r²SCAN of a compound of Pb, Bi or Po can be far wider than the real one, as it is in PbTe and Bi₂Te₃.", "With spin–orbit coupling a gap in r²SCAN is usually too narrow, so it needn't be nearer the real one than the gap without."], "structure": {"cell": {"a": 3.906, "c": 19.394}, "sites": [["Ca", "2a", 0, 0, 0], ["Bi", "4e", 0, 0, 0.3451], ["S", "4e", 0, 0, 0.1995], ["F", "8g", 0, 0.5, 0.0689]], "relaxed_in": "r²SCAN", "starting_structure": "a calculated one, made by putting other elements into a structure from the Materials Project or the Crystallography Open Database and relaxing it with the learned potential PET-OMat"}, "values": {"electron_mass_mₑ": 0.58, "electron_masses_by_direction_mₑ": {"in the ab plane": 0.62, "along c": 0.52}, "electron_density_of_states_mass_mₑ": 0.59, "effective_density_of_conduction_states_at_300_K_per_cm3": 1.1e+19, "conduction_bottom_at": "zone-boundary point k = (0, 0, 1)", "distance_to_the_next_conduction_band_eV": 1.92, "hole_mass_mₑ": 0.45, "hole_masses_by_direction_mₑ": {"in the ab plane": 0.3, "along c": 36}, "hole_density_of_states_mass_mₑ": 3.0, "effective_density_of_valence_states_at_300_K_per_cm3": 1.3e+20, "valence_top_at": "near k = (0.35, 0, 1)", "distance_to_the_next_valence_band_eV": 0.57}, "ground_state": {"method": "r²SCAN", "program": "dft", "energy_above_hull_meV_per_atom": 22, "magnetic_order": "none"}, "run_times": {"this_property": ["r²SCAN single point with band energies, 2 runs (9 atoms, 64 k-points): 6 s (bands at 1 k-point) and 11 s (bands at 60 k-points) on 4 vCPUs (AMD EPYC).", "r²SCAN single point with band energies, 5 runs (9 atoms, 64 k-points): from 9 s (bands at 256 k-points) to 12 s (bands at 320 k-points) on 16 vCPUs (AMD EPYC), summing to 54 s.", "BoltzTraP2, band interpolation and Boltzmann transport (9 atoms, 4 bands, 814 irreducible k-points): 31 s on 4 vCPUs (Intel Xeon).", "Together these used 18 vCPU-minutes."]}}